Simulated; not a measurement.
{"formula": "Zr4IrCu", "space_group": "P4/mmm", "property": "Mössbauer parameters", "of": {"nucleus": "193Ir"}, "method": {"name": "r²SCAN", "program": "dft", "known_error": "These runs use the DFT code's usual PAW data, as the ground state did."}, "notes": ["The hyperfine field rests on the calculated magnetic order, leaves out its orbital and dipolar parts, which can be as large, and isn't given as a value. It has hardly been tested at this nucleus, and may be several times off.", "Spin–orbit coupling is left out, which can move the gradients at and beside Ir. In our tests it moved some heavy elements' by next to nothing, and Bi's in Bi₂Se₃ by over half.", "The gradients are those of the magnetic state, whose order, uneven filling of the orbitals or slight distortion can give a site a gradient or an asymmetry that the structure's symmetry forbids."], "caution": "The crystal's structure or ground state is in some doubt; see the notes after the results.", "structure": {"cell": {"a": 3.277, "c": 10.879}, "sites": [["Zr", "2g", 0, 0, 0.3434], ["Zr", "2h", 0.5, 0.5, 0.1515], ["Ir", "1a", 0, 0, 0], ["Cu", "1d", 0.5, 0.5, 0.5]], "relaxed_in": "r²SCAN", "starting_structure": "a guess, made by putting other elements into a structure that a learned potential had relaxed, and scaling its cell"}, "values": {"sites": {"Ir": {"isomer_shift_mm_per_s": 1.59, "quadrupole_splitting_mm_per_s": -1.56, "Vzz_1e21_V_per_m2": -10.1, "asymmetry": 0, "Vzz_axis": "along c", "contact_hyperfine_field_T": null}}}, "ground_state": {"method": "r²SCAN", "program": "dft", "energy_above_hull_meV_per_atom": 68, "magnetic_order": "ferromagnetic", "kind_of_order_is_decided_in_this_method": false}, "notes_on_the_results": {"notes": ["The parameters are for atoms at rest. Velocities are for the γ ray of 73 keV. The splitting has the sign of eQVzz, for the ground level's tabulated quadrupole moment Q of +751 mb (Stone, IAEA, INDC(NDS)-0833, 2021).", "At Ir the calculation gives a contact hyperfine field of +27.7 T, counted as positive along the crystal's net spin moment.", "By Löwdin's projections in the DFT code, Ir's d orbitals hold 8.04 electrons, and dxy + dx²−y² − (dxz + dyz)/2 − dz² is +0.10, with z along the axis of Vzz. These counts move charge from anions to cations, so they compare only between sites with like neighbours, and to about 0.03 electron. A positive imbalance makes Vzz more positive, but uneven p orbitals, which aren't counted, often outweigh it.", "The isomer shift is against Ir metal, from the density at the nucleus by a straight line that is fitted to the measured shifts of 7 sites. So few sites make the known error itself unsure, and five of them are complex ions, which we calculated in salts of our own choice.", "The remaining notes are on the crystal's structure and ground state.", "Another structure of this formula, one from Alexandria in space group I422, lies 48 meV per atom below the crystal.", "The magnetic order is undecided, since the lowest states are too close to rank with confidence. DFT often gives a metal weak moments that the real one lacks, so this one's may not be real."]}, "run_times": {"this_property": ["r²SCAN single point with electric field gradients (6 atoms, 3,240 k-points, spin-polarised): 1.9 min on 4 vCPUs (Intel Xeon).", "r²SCAN single point with electric field gradients on a coarser k-mesh as a check (6 atoms, 1,568 k-points, spin-polarised): 66 s on 4 vCPUs (Intel Xeon).", "r²SCAN single point (6 atoms, 726 k-points, spin-polarised): 95 s on 4 vCPUs (Intel Xeon).", "Together these used 18 vCPU-minutes."]}}